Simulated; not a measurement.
{"formula": "ZnSe", "space_group": "R3m", "property": "elastic stiffness", "method": {"name": "r²SCAN, from the stresses under strains of about 1% with the atoms relaxed, at 0 K", "program": "dft", "known_error": "In our tests of r²SCAN on semiconductors and insulators without moments, the bulk modulus was typically 6% from the measured one (167 crystals), and the shear modulus 4%, mostly too high (57)."}, "notes": ["The constants are the independent ones, in Voigt's notation, with x along a and y in the plane of a and b.", "The first three moduli are a polycrystal's, as Hill's means of Reuss's and Voigt's bounds, and they give the sound speeds and the Debye temperature. The hydrostatic bulk modulus is a single crystal's, in the limit of zero pressure. The minimum conductivity is Cahill's estimate of what vibrations alone would carry in the same solid fully disordered, at high temperature, and isn't the crystal's.", "An elastically stable crystal can still have unstable vibrations.", "The remaining notes are on the crystal's structure and ground state.", "The gap in r²SCAN is typically 20 to 30% too narrow, by our tests."], "values": {"bulk_modulus_GPa": 65.1, "shear_modulus_GPa": 29.9, "young_modulus_GPa": 77.9, "poisson_ratio": 0.3, "elastically_stable": true, "elastic_constants_GPa": {"C11": 108, "C12": 48.7, "C13": 37.3, "C33": 122, "C44": 25.7, "C14": -3.5}, "density_g_per_cm3": 5.27, "hydrostatic_bulk_modulus_GPa": 65.1, "bulk_modulus_bounds_GPa": [65.1, 65.1], "shear_modulus_bounds_GPa": [29.2, 30.6], "universal_anisotropy_index": 0.24, "bulk_over_shear_modulus": 2.17, "young_moduli_along_x_y_z_GPa": [81.8, 81.8, 105], "linear_compressibilities_along_x_y_z_per_TPa": [5.18, 5.18, 5.01], "longitudinal_sound_speed_km_per_s": 4.46, "transverse_sound_speed_km_per_s": 2.38, "mean_sound_speed_km_per_s": 2.66, "debye_temperature_K": 280, "minimum_lattice_thermal_conductivity_W_per_m_K": 0.64}, "measured": ["Measured on ZnSe (sphalerite, F-43m): Debye temperature 278 K (0 K).", "Measured on ZnSe (cubic, F-43m): Debye temperature 270 K (single crystal).", "Measured on ZnSe (zinc blende, F-43m): Poisson's ratio 0.28.", "Measured on ZnSe (F-43m): Poisson's ratio 0.29.", "Measured on ZnSe (F-43m): Poisson's ratio 0.298 (isotropic average of measured elastic constants).", "Measured on ZnSe (F-43m): Young's modulus 67.2 GPa (polycrystal, 298 K, chemical vapour deposited).", "Measured on ZnSe (F-43m): Young's modulus 70.9 GPa.", "Measured on ZnSe (cubic, F-43m): bulk modulus 59.5 GPa (single crystal, 298 K, from single-crystal elastic constants at constant E).", "Measured on ZnSe (zincblende, F-43m): bulk modulus 62.4 GPa.", "Measured on ZnSe (F-43m): density 5.27 g/cm³ (300 K).", "Measured on ZnSe (cubic, F-43m): density 5.266 g/cm³ (300 K).", "Measured on ZnSe (F-43m): density 5.27 g/cm³ (Irtran 4).", "Measured on ZnSe (F-43m): longitudinal speed of sound 4.27 km/s (298 K).", "Measured on ZnSe (F-43m): longitudinal speed of sound 4.58 km/s.", "Measured on ZnSe (F-43m): longitudinal speed of sound 4.37 km/s.", "Measured on ZnSe (F-43m): shear modulus 29.1 GPa.", "Measured on ZnSe (F-43m): transverse speed of sound 2.46 km/s."], "structure": {"cell": {"a": 4.004, "c": 58.965}, "sites": [["Zn", "3a", 0, 0, 0], ["Zn", "3a", 0, 0, 0.1112], ["Zn", "3a", 0, 0, 0.2224], ["Zn", "3a", 0, 0, 0.3889], ["Zn", "3a", 0, 0, 0.6112], ["Zn", "3a", 0, 0, 0.8334], ["Se", "3a", 0, 0, 0.0416], ["Se", "3a", 0, 0, 0.1528], ["Se", "3a", 0, 0, 0.264], ["Se", "3a", 0, 0, 0.4306], ["Se", "3a", 0, 0, 0.6528], ["Se", "3a", 0, 0, 0.8751]], "relaxed_in": "r²SCAN", "starting_structure": "a calculated one from the Alexandria database"}, "ground_state": {"method": "r²SCAN", "program": "dft", "energy_above_hull_meV_per_atom": 0, "magnetic_order": "none"}, "run_times": {"this_property": ["r²SCAN relaxation in a fixed cell for the elastic constants, 5 runs (12 atoms, 100 k-points): from 17 s (2 steps) to 41 s (3 steps) on 16 vCPUs (AMD EPYC), summing to 2.5 min."]}}